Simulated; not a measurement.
{"formula": "Ba3P14", "space_group": "P2_1/c", "property": "Bader charges", "method": {"name": "r²SCAN, with Bader's analysis of the density", "program": "our DFT code", "known_error": "In our tests on over 100 crystals, our DFT code's and VASP's mean charges of an element differed by 0.01 e in the median, and by about 0.3 e at most, in perchlorates, where our DFT code's match a calculation with all the electrons."}, "notes": ["Sites are numbered by element in the order of the structure's list, and are given only where an element's atoms differ by 0.05 e or more.", "A Bader charge is not an oxidation state: in a salt it's usually smaller, and in an alloy it also counts how the atoms share the space.", "Our own script averages the atoms' charges, and gives any maximum of the density on a bond between two like atoms of a non-metal or metalloid to those atoms.", "The remaining notes are on the crystal's structure and ground state.", "The gap in r²SCAN is typically 20 to 30% too narrow, by our tests."], "structure": {"cell": {"a": 6.563, "b": 13.136, "c": 12.097, "beta": 122.28}, "sites": [["Ba", "2a", 0, 0, 0], ["Ba", "4e", 0.1783, 0.1518, 0.3841], ["P", "4e", 0.0534, 0.1512, 0.6494], ["P", "4e", 0.263, 0.2247, 0.1431], ["P", "4e", 0.2807, 0.011, 0.686], ["P", "4e", 0.296, 0.0864, 0.8557], ["P", "4e", 0.3732, 0.7141, 0.7258], ["P", "4e", 0.3884, 0.6815, 0.5525], ["P", "4e", 0.4083, 0.5632, 0.8142]], "relaxed_in": "r²SCAN", "starting_structure": "a measured one from the Crystallography Open Database"}, "values": {"mean_charges_e": {"Ba": 1.47, "P": -0.32}, "charges_of_unlike_sites_e": {"P1": -0.16, "P2": -0.51, "P3": -0.24, "P4": -0.29, "P5": -0.15, "P6": -0.38, "P7": -0.48}, "mean_basin_volumes_Å3": {"Ba": 28.5, "P": 25.4}}, "ground_state": {"method": "r²SCAN", "program": "our DFT code", "energy_above_hull_meV_per_atom": 0, "magnetic_order": "none"}, "run_times": {"this_property": ["Our DFT code, r²SCAN single point with Bader charges (34 atoms, 54 k-points): 24 s on 16 vCPUs (AMD EPYC)."]}}